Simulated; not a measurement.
{"title": "Co-reactant's ligand exchange, on hydroxylated MgO(111), with 13.1 bridging OH per nm²: first Mg(EtCp)₂ binds at O–H and loses EtCp as EtCpH; and in this step H₂O replaces the grafted group's EtCp with OH, releasing EtCpH", "sort": "co-reactant's ligand exchange", "process": "Steps of this sort occur in a co-reactant's half-cycle of atomic layer deposition. These molecules and this surface are one of many combinations that were calculated for comparison, and need not be a working process.", "equation": "O–Mg(EtCp)* + H₂O → O–Mg(OH)* + EtCpH", "notation": "A star marks what is bound to the surface. The atoms before a grafted atom count the surface's hydrogens that its ligands have taken, and it may be bonded to more. EtCp is ethylcyclopentadienyl.", "surface": "hydroxylated MgO(111), with 13.1 bridging OH per nm², carrying the product of O–H* + Mg(EtCp)₂ → O–Mg(EtCp)* + EtCpH. Its Mg atom is bonded to one O and two OH of the face's own", "molecules": ["Mg(EtCp)₂, bis(ethylcyclopentadienyl)magnesium", "H₂O, water", "EtCpH, 1-ethylcyclopentadiene"], "series": [{"series": "on several surfaces: first Mg(EtCp)₂ binds at X–H and loses EtCp as EtCpH; and in this step H₂O replaces the grafted group's EtCp with OH, releasing EtCpH", "what_changes": "the surface", "here": "hydroxylated MgO(111), with 13.1 bridging OH per nm²"}, {"series": "on hydroxylated MgO(111), with 13.1 bridging OH per nm²: first MgL₂ binds at O–H and loses L as HL; and in this step H₂O replaces the grafted group's L with OH, releasing HL", "what_changes": "the ligand L", "here": "EtCp"}], "method": {"slab": "The slab was cut from the bulk crystal, with 3 layers of Mg, of which the lowest is held. Both its outer planes are of OH. The cell has r²SCAN+rVV10's own lattice constants. For this record DFT relaxed all but the 36 held atoms of the slab's 124 (Mg₃₇C₇H₃₂O₄₈), in a periodic cell of 10.28 by 10.28 Å at 120° (0.91 nm²) that is 27.5 Å high. Any DFT that went into making the slab beforehand, as for its lattice constants, was done in our DFT code, another plane-wave PAW code.", "dft": "Plane-wave PAW DFT in VASP 6.6.1, with a cutoff of 500 eV, the Γ point alone, Gaussian smearing of 0.01 eV and a dipole correction. Each gas is one molecule in a box, at the same cutoff. The PAW datasets are VASP's C_GW_new, H_GW, Mg and O_GW_new, whose projectors are applied in real space on slabs. Structures were converged on r²SCAN+rVV10's own forces, to 0.03 eV/Å unless a doubt says otherwise, by our optimiser, in which a learned potential only chooses the next point. Each energy is then a single point from a fresh start, with its total moment held at a whole number. Where a closed shell on a slab had orbitals that polarise easily, or a narrow gap, a start with opposed moments was tried too, and a triplet if that won, if the gap was narrow or, in r²SCAN+rVV10, if one atom had filled and empty levels close together. A molecule with a small gap was tried at other total moments. Other methods began from r²SCAN+rVV10's moments, and on a slab kept an open shell's total. The lowest state is given, and that search can miss a lower one. The values in HSE06-D3(BJ), rev-vdW-DF2 and RPBE are such single points on r²SCAN+rVV10's structures, and not those methods' own minima or saddles. RPBE has no dispersion term, so can put a state that dispersion binds, as it does a large adsorbed molecule, far too high. Short launches in RPBE start each run, seed its spins, and print the charges of r²SCAN+rVV10's orbitals, which they then hold still. Their energies and forces, of which VASP can warn, aren't used.", "search": "Paths were searched with the potential PET-MAD (PET-MAD-S 1.6, learned from r²SCAN without spin), with D3(BJ) added. From 7 choices of reacting atoms it relaxed 200 poses with the bonds half made, tried to climb from 32 of them to saddles, and drove the bonds from 20 other starts, and found 15 paths, repeats included. The choices were of these sorts: at the grafted Mg, with the molecule's hydrogen going straight to the EtCp; at the grafted Mg, with the molecule's proton passed on by an OH bonded to three Mg; at the grafted Mg, with the molecule's proton passed on by an OH bonded to four Mg. A second learned potential made 155 further searches for saddles and relaxed 200 poses of the adsorbed gas. 5 of the lowest paths were then tried in DFT. The record gives one that runs downhill from the gas if there is one, and otherwise the lowest, preferring those without side reactions. Each saddle has a negative curvature in DFT, and was followed down on both sides. A lower path, or another reaction altogether, may exist. Any barrier between the gas and the path's start wasn't searched for in DFT.", "zero_point_terms": "They are harmonic, from the vibrations of 20 atoms at and around the reacting bonds, with all the others held. Each is for r²SCAN+rVV10's own states, and needn't suit a method whose value is between others. DFT's are from central differences of 0.03 Å, which soften the turning of an X–H, so that a free H₂'s or HF's reads up to about 200i cm⁻¹. "}, "known_errors": ["This sort of step missed our check against measurements. Against 4 measured apparent activation energies, of silanes with silica's OH and of water with Al–CH₃, with zero-point terms added, r²SCAN+rVV10 was off by 0.27 eV on average (31% of their mean size), and too low in 2. On the same structures the error was 0.26 eV (30%) in HSE06-D3(BJ), 0.28 eV (33%) in rev-vdW-DF2, 0.48 eV (56%) in RPBE. Of 5 differences over 0.3 eV between those cases, r²SCAN+rVV10 had the right sign in 3, and was off by 0.45 eV (55%) on average. One reference was measured in supercritical CO₂, and one is our slope through two measured rates. No barrier of a metal precursor, or on a nitride, was checked. As a rough test of energies, one molecule's ligand exchanges in r²SCAN+rVV10 released this share of a whole cycle's measured heat, which includes the film's condensation: 72% for Al₂O₃. These checks, and any counts of repeated searches, are from calculations in our DFT code, another code. On our DFT code's structures for 81 cases, VASP's barriers and energies differed from that code's by a mean 0.016 eV in r²SCAN+rVV10 (1.4% of their mean size), by 0.009 eV or less in HSE06-D3(BJ) and RPBE (under 1%), and by 0.031 eV in rev-vdW-DF2 (3%). In the 38 quickest of 64 cases that were repeated whole, r²SCAN+rVV10's values differed by a median 0.013 eV (1%). But three of those searches ended with another path or site, and had values up to fourfold, or 1.5 eV, apart.", "In 97 random steps of this kind, searched with one potential, a second search with twice the tries found a path more than 0.1 eV lower, or one with no barrier, in 16, where barriers averaged 0.9 eV. Three slower ones hadn't ended, and neither search can find a mechanism that wasn't among its routes.", "In our DFT code, a finer k-mesh moved barriers and reaction energies by under 0.01 eV on average (under 1%), and by 0.17 eV at most.", "Energies are electronic ones, extrapolated to no smearing, with no zero-point, thermal or entropy terms and no spin–orbit coupling. They hold for this slab and coverage, and the slab's size wasn't varied for this case."], "doubts": ["Some of these results are doubtful; see the notes after them."], "reacting_bonds": {"site_and_mechanism": "at the grafted Mg, with the molecule's hydrogen going straight to the EtCp", "bonds_to_form": ["H126–C109", "Mg108–O125"], "bonds_to_break": ["O125–H126"], "bonds_free_to_break_or_stay": ["Mg108–C109", "Mg108–C110", "Mg108–C113", "Mg108–C114", "Mg108–C115"]}, "outcome": "Two saddles were found on the path. The path's largest rise is from intermediate 1 to the products apart.", "values": [{"quantity": "barrier, with further reactions", "definition": "The energy of saddle 2 less that of intermediate 1. It's the path's largest rise from a minimum to a later saddle. It isn't that of the equation as written, since other bonds have changed too (in intermediate 1, O91–H127 and Mg108–H127 formed, and O125–H127 parted).", "eV": {"r²SCAN+rVV10": 0.94, "HSE06-D3(BJ)": 0.96, "rev-vdW-DF2": 0.84, "RPBE": 0.72}, "agreement": "The slab's 3 methods with dispersion span 0.12 eV, or 13% of r²SCAN+rVV10's value.", "zero_point_term_to_add_eV": {"r²SCAN+rVV10": -0.09}}, {"quantity": "saddle's energy from the gas", "definition": "The energy of saddle 2 less that of the reactants apart. It's negative where the saddle lies below the gas's level.", "eV": {"r²SCAN+rVV10": 0.15, "HSE06-D3(BJ)": 0.27, "rev-vdW-DF2": 0.14, "RPBE": 0.48}, "agreement": "The slab's 3 methods with dispersion agree on the sign, and span 0.13 eV, or 87% of r²SCAN+rVV10's value. RPBE, without dispersion, has the same sign as r²SCAN+rVV10.", "zero_point_term_to_add_eV": {"r²SCAN+rVV10": -0.03}}, {"quantity": "reverse barrier", "definition": "The energy of saddle 2 less that of the path's end. It's the largest such rise on the way back from the path's end.", "eV": {"r²SCAN+rVV10": 0.27, "HSE06-D3(BJ)": 0.37, "rev-vdW-DF2": 0.3, "RPBE": 0.44}, "agreement": "The slab's 3 methods with dispersion span 0.10 eV, or 37% of r²SCAN+rVV10's value.", "zero_point_term_to_add_eV": {"r²SCAN+rVV10": -0.08}}, {"quantity": "largest rise, with further reactions", "definition": "Each method's own largest rise from one state to a later one, between the reactants and the products, among the states that it calculated. In r²SCAN+rVV10 it's from intermediate 1 to the products apart. It isn't that of the equation as written, since other bonds have changed too (in intermediate 1, O91–H127 and Mg108–H127 formed, and O125–H127 parted).", "eV": {"r²SCAN+rVV10": 1.22, "HSE06-D3(BJ)": 1.27, "rev-vdW-DF2": 0.99, "RPBE": 0.72}, "agreement": "The slab's 3 methods with dispersion span 0.28 eV, or 23% of r²SCAN+rVV10's value.", "zero_point_term_to_add_eV": {"r²SCAN+rVV10": -0.03}}, {"quantity": "adsorption energy", "definition": "The energy of the path's start less that of the reactants apart. It's negative where the gas binds. The value includes a change of the surface's own, in which Mg108–C113 and Mg108–C114 parted. Only places near the reacting sites were searched.", "eV": {"r²SCAN+rVV10": -0.68, "HSE06-D3(BJ)": -0.66, "rev-vdW-DF2": -0.63, "RPBE": -0.09}, "agreement": "The slab's 3 methods with dispersion agree on the sign, and span 0.05 eV, or 7% of r²SCAN+rVV10's value. RPBE, without dispersion, has the same sign as r²SCAN+rVV10.", "zero_point_term_to_add_eV": {"r²SCAN+rVV10": 0.06}}, {"quantity": "reaction energy", "definition": "The energy of the products apart less that of the reactants apart. It's negative where the step releases energy. The surface after was relaxed from this path's end, and may not be in its lowest form.", "eV": {"r²SCAN+rVV10": 0.43, "HSE06-D3(BJ)": 0.59, "rev-vdW-DF2": 0.29, "RPBE": -0.34}, "agreement": "The slab's 3 methods with dispersion agree on the sign, and span 0.30 eV, or 70% of r²SCAN+rVV10's value. RPBE, without dispersion, has the opposite sign to r²SCAN+rVV10.", "zero_point_term_to_add_eV": {"r²SCAN+rVV10": 0.04}}, {"quantity": "reaction energy before anything leaves", "definition": "The energy of the path's end less that of the reactants apart.", "eV": {"r²SCAN+rVV10": -0.12, "HSE06-D3(BJ)": -0.09, "rev-vdW-DF2": -0.16, "RPBE": 0.04}, "agreement": "The slab's 3 methods with dispersion agree on the sign, and span 0.07 eV, or 58% of r²SCAN+rVV10's value. RPBE, without dispersion, has the opposite sign to r²SCAN+rVV10.", "zero_point_term_to_add_eV": {"r²SCAN+rVV10": 0.05}}, {"quantity": "desorption energy of what leaves", "definition": "The energy of the products apart less that of the path's end. It includes the surface's relaxation afterwards, and no barrier to it was searched for.", "eV": {"r²SCAN+rVV10": 0.56, "HSE06-D3(BJ)": 0.68, "rev-vdW-DF2": 0.45, "RPBE": -0.38}, "agreement": "The slab's 3 methods with dispersion agree on the sign, and span 0.23 eV, or 41% of r²SCAN+rVV10's value. RPBE, without dispersion, has the opposite sign to r²SCAN+rVV10.", "zero_point_term_to_add_eV": {"r²SCAN+rVV10": -0.02}}], "rate_constants": {"about": "log₁₀ of rates in s⁻¹ over one saddle at one site, by harmonic transition-state theory. Each takes its method's energies, and r²SCAN+rVV10's quantum vibrations of the atoms that the zero-point terms cover, with those under 50 cm⁻¹ raised to that. The spread is that of the methods with dispersion. It isn't the whole error, since tunnelling, other paths, anharmonic motion and the other atoms' entropy are left out. None is given where a barrier is too low for the theory, or from a molecule that the method binds by under 3kT. They haven't been checked against measurements, and aren't rates of growth or etching.", "tables": [{"of": "From the gas over saddle 2. It's for a free site and an ideal gas at 1 Torr, and holds while adsorbed molecules mostly desorb again. None is given where they would mostly fill the site. The products lie above this saddle, so the whole step can be far slower.", "rates": [{"celsius": 100, "log10_per_second": {"r²SCAN+rVV10": 0.8, "HSE06-D3(BJ)": -0.8, "rev-vdW-DF2": 0.9, "RPBE": -3.7}, "spread_in_decades": 1.7}, {"celsius": 200, "log10_per_second": {"r²SCAN+rVV10": 1.1, "HSE06-D3(BJ)": -0.2, "rev-vdW-DF2": 1.2, "RPBE": -2.4}, "spread_in_decades": 1.4}, {"celsius": 300, "log10_per_second": {"r²SCAN+rVV10": 1.3, "HSE06-D3(BJ)": 0.3, "rev-vdW-DF2": 1.4, "RPBE": -1.6}, "spread_in_decades": 1.1}, {"celsius": 400, "log10_per_second": {"r²SCAN+rVV10": 1.5, "HSE06-D3(BJ)": 0.6, "rev-vdW-DF2": 1.6, "RPBE": -1.0}, "spread_in_decades": 1.0}]}, {"of": "Backwards from the path's end over saddle 2. The molecule can desorb instead, so this doesn't rank gases by how readily they react.", "rates": [{"celsius": 100, "log10_per_second": {"r²SCAN+rVV10": 9.1, "HSE06-D3(BJ)": 7.9, "rev-vdW-DF2": 8.8, "RPBE": null}, "spread_in_decades": 1.2}, {"celsius": 200, "log10_per_second": {"r²SCAN+rVV10": 9.6, "HSE06-D3(BJ)": 8.6, "rev-vdW-DF2": 9.4, "RPBE": null}, "spread_in_decades": 1.0}, {"celsius": 300, "log10_per_second": {"r²SCAN+rVV10": 10.0, "HSE06-D3(BJ)": 9.2, "rev-vdW-DF2": 9.8, "RPBE": null}, "spread_in_decades": 0.8}, {"celsius": 400, "log10_per_second": {"r²SCAN+rVV10": 10.2, "HSE06-D3(BJ)": 9.5, "rev-vdW-DF2": 10.0, "RPBE": null}, "spread_in_decades": 0.7}]}]}, "notes": ["Where two minima follow each other on the path, the saddle between them wasn't located. They can differ in conformation or in bonding.", "A separate search over sites and conformers found no product of this equation alone that lies more than 0.05 eV below this path's.", "HSE06-D3(BJ)'s exact exchange is on VASP's coarser grid (PRECFOCK = Fast). "], "states": {"about": "All of these are r²SCAN+rVV10's, unless a key names another method. An atom's number is its place in the cell, and a bonded neighbour is any atom within about 1.3 times the sum of the covalent radii, which at a saddle can be a mere contact. Energies count from the surface before the step, with any arriving gas far away. An imaginary wavenumber is from DFT's curvature along a direction that the optimiser's model gave, so its size is roughly a lower limit. Stiff vibrations are the harmonic ones above 1300 cm⁻¹, of the atoms around the reacting bonds alone. A slab's gap and edges are those of the whole thin slab at its k-points, surface states and underside included, so they aren't the material's own. Where a molecule has no bound empty level, its LUMO is a state of its box. The dipole is the whole cell's, and is positive where its positive end is on top. Bader's charges are from VASP's smooth valence density, in basins that critic2 found, and in tests lay up to 0.23 e from those of our DFT code (about 6% of Si's, and 10% of H's). Bader's charges are left out where their basins were doubtful, and on a slab with covalent bonds between like atoms, where their signs can mislead. Hirshfeld's are on another scale, and are usually several times smaller. ", "in_order": [{"state": "the surface before the step", "is": "a minimum", "lengths_Å": {"Mg108–C109": 2.38, "Mg108–C110": 2.39, "Mg108–C113": 2.44, "Mg108–C114": 2.49, "Mg108–C115": 2.45}, "bonded_neighbours_Å": {"Mg108": "O91 1.89, O90 2.07, O88 2.08, C109 2.38, C110 2.39, C113 2.44, C115 2.45, C114 2.49", "C109": "H116 1.08, C115 1.42, C110 1.42, Mg108 2.38", "C110": "C113 1.42, C109 1.42, C111 1.50, Mg108 2.39", "C113": "H122 1.08, C110 1.42, C114 1.42, Mg108 2.44", "C114": "H123 1.08, C115 1.41, C113 1.42, Mg108 2.49", "C115": "H124 1.08, C114 1.41, C109 1.42, Mg108 2.45"}, "bader_charges_e": {"Mg108": 1.66, "C109": -0.23, "C110": -0.14, "C113": -0.2, "C114": -0.17, "C115": -0.15}, "hirshfeld_charges_e": {"Mg108": 0.41, "C109": -0.1, "C110": -0.04, "C113": -0.1, "C114": -0.1, "C115": -0.1}, "gap_eV": {"r²SCAN+rVV10": 2.95, "HSE06-D3(BJ)": 3.24}, "band_edges_from_the_vacuum_eV": {"r²SCAN+rVV10": {"highest_filled": -5.17, "lowest_empty": -2.22}, "HSE06-D3(BJ)": {"highest_filled": -5.64, "lowest_empty": -2.4}}, "dipole_e_Å": -0.83}, {"state": "the arriving gas", "is": "a molecule of H₂O", "lengths_Å": {"O125–H126": 0.96}, "stiff_vibrations_per_cm": [1629, 3778, 3882], "bonded_neighbours_Å": {"O125": "H126 0.96, H127 0.96", "H126": "O125 0.96"}, "bader_charges_e": {"O125": -1.25, "H126": 0.62}, "hirshfeld_charges_e": {"O125": -0.31, "H126": 0.15}, "homo_lumo_gap_eV": {"r²SCAN+rVV10": 7.19, "HSE06-D3(BJ)": 7.95}}, {"state": "the path's start", "is": "a minimum", "energy_eV": -0.68, "lengths_Å": {"H126–C109": 3.03, "Mg108–O125": 2.95, "O125–H126": 0.96, "Mg108–C109": 2.28, "Mg108–C110": 2.74, "Mg108–C113": 3.14, "Mg108–C114": 3.02, "Mg108–C115": 2.49}, "bonded_neighbours_Å": {"Mg108": "O91 1.93, O90 2.02, O88 2.02, C109 2.28, C115 2.49", "C109": "H116 1.08, C110 1.42, C115 1.43, Mg108 2.28", "C110": "C113 1.41, C109 1.42, C111 1.50", "C113": "H122 1.09, C110 1.41, C114 1.41", "C114": "H123 1.08, C115 1.41, C113 1.41", "C115": "H124 1.08, C114 1.41, C109 1.43, Mg108 2.49", "O125": "H126 0.96, H127 1.03", "H126": "O125 0.96"}, "bader_charges_e": {"Mg108": 1.66, "C109": -0.24, "C110": -0.11, "C113": -0.12, "C114": -0.06, "C115": -0.27, "O125": -1.33, "H126": 0.6, "sum over the atoms from the gas": -0.07}, "hirshfeld_charges_e": {"Mg108": 0.46, "C109": -0.12, "C110": -0.03, "C113": -0.1, "C114": -0.09, "C115": -0.1, "O125": -0.27, "H126": 0.14}, "gap_eV": {"r²SCAN+rVV10": 2.81, "HSE06-D3(BJ)": 3.02}, "dipole_e_Å": -0.88}, {"state": "intermediate 1", "is": "a minimum", "energy_eV": -0.78, "lengths_Å": {"H126–C109": 2.51, "Mg108–O125": 1.96, "O125–H126": 0.96, "Mg108–C109": 2.94, "Mg108–C110": 2.79, "Mg108–C113": 2.44, "Mg108–C114": 2.38, "Mg108–C115": 2.71}, "bonded_neighbours_Å": {"Mg108": "O125 1.96, O91 2.14, O90 2.15, O88 2.16, H127 2.15, C114 2.38, C113 2.44, C115 2.71", "C109": "H116 1.08, C115 1.41, C110 1.41", "C110": "C109 1.41, C113 1.41, C111 1.50", "C113": "H122 1.09, C110 1.41, C114 1.43, Mg108 2.44", "C114": "H123 1.09, C115 1.41, C113 1.43, Mg108 2.38", "C115": "H124 1.08, C109 1.41, C114 1.41, Mg108 2.71", "O125": "H126 0.96, Mg108 1.96", "H126": "O125 0.96"}, "hirshfeld_charges_e": {"Mg108": 0.44, "C109": -0.1, "C110": -0.04, "C113": -0.11, "C114": -0.12, "C115": -0.09, "O125": -0.37, "H126": 0.1}, "gap_eV": {"r²SCAN+rVV10": 2.19, "HSE06-D3(BJ)": 2.4}, "dipole_e_Å": -1.18, "other_bonds_since_the_reactants": "O91–H127 formed, and O125–H127 parted"}, {"state": "saddle 1", "is": "a saddle", "energy_eV": -0.47, "lengths_Å": {"H126–C109": 2.28, "Mg108–O125": 2.1, "O125–H126": 0.97, "Mg108–C109": 3.28, "Mg108–C110": 3.04, "Mg108–C113": 2.43, "Mg108–C114": 2.33, "Mg108–C115": 2.91}, "angles_deg": {"O125–H126–C109": 136, "Mg108–C109–H126": 50, "H126–O125–Mg108": 103, "C109–Mg108–O125": 65, "C110–Mg108–O125": 76, "C113–Mg108–O125": 103, "C114–Mg108–O125": 107, "C115–Mg108–O125": 79}, "imaginary_wavenumber_per_cm": 315, "bonded_neighbours_Å": {"Mg108": "H127 1.96, O91 2.00, O90 2.07, O88 2.09, O125 2.10, C114 2.33, C113 2.43", "C109": "H116 1.08, C115 1.40, C110 1.41", "C110": "C113 1.41, C109 1.41, C111 1.50", "C113": "H122 1.09, C110 1.41, C114 1.44, Mg108 2.43", "C114": "H123 1.09, C115 1.41, C113 1.44, Mg108 2.33", "C115": "H124 1.08, C109 1.40, C114 1.41", "O125": "H126 0.97, H127 1.11, Mg108 2.10", "H126": "O125 0.97"}, "hirshfeld_charges_e": {"Mg108": 0.43, "C109": -0.1, "C110": -0.04, "C113": -0.11, "C114": -0.13, "C115": -0.09, "O125": -0.27, "H126": 0.12}, "gap_eV": {"r²SCAN+rVV10": 2.32, "HSE06-D3(BJ)": 2.52}, "dipole_e_Å": -1.12}, {"state": "intermediate 2", "is": "a minimum", "energy_eV": -0.48, "lengths_Å": {"H126–C109": 2.14, "Mg108–O125": 2.14, "O125–H126": 0.98, "Mg108–C109": 3.35, "Mg108–C110": 3.07, "Mg108–C113": 2.42, "Mg108–C114": 2.35, "Mg108–C115": 2.98}}, {"state": "saddle 2", "is": "a saddle", "energy_eV": 0.15, "lengths_Å": {"H126–C109": 1.26, "Mg108–O125": 1.98, "O125–H126": 1.43, "Mg108–C109": 3.34, "Mg108–C110": 3.01, "Mg108–C113": 2.71, "Mg108–C114": 2.99, "Mg108–C115": 3.41}, "angles_deg": {"O125–H126–C109": 165, "Mg108–C109–H126": 45, "H126–O125–Mg108": 98, "C109–Mg108–O125": 53, "C110–Mg108–O125": 74, "C113–Mg108–O125": 96, "C114–Mg108–O125": 88, "C115–Mg108–O125": 64}, "imaginary_wavenumber_per_cm": 502, "bonded_neighbours_Å": {"Mg108": "O91 1.88, O125 1.98, O88 2.09, O90 2.09", "C109": "H116 1.09, H126 1.26, C115 1.46, C110 1.46", "C110": "C113 1.38, C109 1.46, C111 1.49", "C113": "H122 1.09, C110 1.38, C114 1.45", "C114": "H123 1.09, C115 1.37, C113 1.45", "C115": "H124 1.08, C114 1.37, C109 1.46", "O125": "H127 0.96, Mg108 1.98", "H126": "C109 1.26"}, "hirshfeld_charges_e": {"Mg108": 0.45, "C109": -0.1, "C110": 0.0, "C113": -0.08, "C114": -0.08, "C115": -0.05, "O125": -0.34, "H126": 0.05}, "gap_eV": {"r²SCAN+rVV10": 3.14, "HSE06-D3(BJ)": 3.53}, "dipole_e_Å": -0.71}, {"state": "the path's end", "is": "a minimum", "energy_eV": -0.12, "lengths_Å": {"H126–C109": 1.1, "Mg108–O125": 1.88, "O125–H126": 2.58, "Mg108–C109": 3.83, "Mg108–C110": 3.43, "Mg108–C113": 3.37, "Mg108–C114": 3.74, "Mg108–C115": 4.0}, "bonded_neighbours_Å": {"Mg108": "O125 1.88, O91 1.89, O88 2.02, O90 2.10, H102 2.17", "C109": "H116 1.10, H126 1.10, C115 1.50, C110 1.50", "C110": "C113 1.36, C111 1.49, C109 1.50", "C113": "H122 1.09, C110 1.36, C114 1.46", "C114": "H123 1.08, C115 1.35, C113 1.46", "C115": "H124 1.08, C114 1.35, C109 1.50", "O125": "H127 0.96, Mg108 1.88", "H126": "C109 1.10"}, "hirshfeld_charges_e": {"Mg108": 0.45, "C109": -0.07, "C110": 0.02, "C113": -0.05, "C114": -0.06, "C115": -0.05, "O125": -0.46, "H126": 0.05}, "gap_eV": {"r²SCAN+rVV10": 3.24, "HSE06-D3(BJ)": 3.79}, "dipole_e_Å": -0.49}, {"state": "the surface after the step", "is": "a minimum", "lengths_Å": {"Mg108–O125": 1.85}, "stiff_vibrations_per_cm": [3938], "bonded_neighbours_Å": {"Mg108": "O125 1.85, O91 1.88, O88 2.04, O90 2.06", "O125": "H127 0.95, Mg108 1.85"}, "bader_charges_e": {"Mg108": 1.66, "O125": -1.48}, "hirshfeld_charges_e": {"Mg108": 0.46, "O125": -0.49}, "gap_eV": {"r²SCAN+rVV10": 3.24, "HSE06-D3(BJ)": 3.78}, "band_edges_from_the_vacuum_eV": {"r²SCAN+rVV10": {"highest_filled": -5.04, "lowest_empty": -1.79}, "HSE06-D3(BJ)": {"highest_filled": -5.76, "lowest_empty": -1.98}}, "dipole_e_Å": -0.62}, {"state": "the leaving gas", "is": "a molecule of C₇H₁₀", "lengths_Å": {"H126–C109": 1.1}, "bonded_neighbours_Å": {"C109": "H126 1.10, H116 1.10, C115 1.50, C110 1.50", "C110": "C113 1.35, C111 1.49, C109 1.50", "C113": "H122 1.08, C110 1.35, C114 1.46", "C114": "H123 1.08, C115 1.35, C113 1.46", "C115": "H124 1.08, C114 1.35, C109 1.50", "H126": "C109 1.10"}, "hirshfeld_charges_e": {"C109": -0.07, "C110": 0.0, "C113": -0.07, "C114": -0.06, "C115": -0.06, "H126": 0.05}, "homo_lumo_gap_eV": {"r²SCAN+rVV10": 3.96, "HSE06-D3(BJ)": 4.78}}]}, "structures": {"about": "Positions in Å of the reacting groups and the atoms that hold them, with the vacuum along +z. The slab is periodic in its plane, so two bonded atoms may be printed a cell apart. The minima and saddles are r²SCAN+rVV10's.", "the path's start": "Mg108 2.57 4.52 15.18; C109 2.17 4.65 17.42; C110 0.93 5.33 17.22; C111 0.67 6.79 17.39; C112 1.91 7.67 17.24; C113 -0.04 4.35 16.93; C114 0.58 3.08 16.95; C115 1.95 3.25 17.24; H116 3.08 5.09 17.81; H117 -0.10 7.11 16.68; H118 0.23 6.98 18.38; H119 2.40 7.50 16.28; H120 2.63 7.46 18.03; H121 1.66 8.74 17.31; H122 -1.09 4.54 16.78; H123 0.08 2.12 16.80; H124 2.68 2.47 17.41; O125 4.95 6.02 16.08; H126 4.50 6.48 16.79; H127 4.32 6.07 15.26", "saddle 1": "Mg108 2.61 4.57 15.27; C109 2.64 5.30 18.47; C110 1.86 6.21 17.72; C111 1.92 7.70 17.77; C112 3.31 8.27 17.47; C113 1.02 5.45 16.88; C114 1.29 4.06 17.12; C115 2.30 3.99 18.10; H116 3.39 5.57 19.21; H117 1.19 8.11 17.06; H118 1.60 8.07 18.76; H119 3.67 7.89 16.51; H120 4.03 7.95 18.23; H121 3.31 9.36 17.45; H122 0.22 5.86 16.27; H123 0.69 3.22 16.77; H124 2.72 3.08 18.52; O125 4.46 5.22 16.03; H126 4.22 5.64 16.87; H127 4.14 5.80 15.14", "saddle 2": "Mg108 2.71 4.63 15.19; C109 2.31 4.94 18.49; C110 1.74 6.02 17.67; C111 2.22 7.43 17.64; C112 3.68 7.58 17.17; C113 0.76 5.46 16.88; C114 0.60 4.07 17.23; C115 1.47 3.77 18.25; H116 2.76 5.14 19.46; H117 1.57 8.02 16.98; H118 2.12 7.88 18.64; H119 3.80 7.16 16.17; H120 4.36 7.06 17.85; H121 3.98 8.64 17.16; H122 0.18 5.99 16.13; H123 -0.11 3.38 16.79; H124 1.61 2.81 18.71; O125 4.06 4.24 16.59; H126 3.26 4.59 17.73; H127 4.71 4.94 16.63", "the path's end": "Mg108 2.64 4.57 15.16; C109 1.85 5.71 18.72; C110 1.51 6.67 17.62; C111 2.30 7.90 17.33; C112 3.77 7.61 17.00; C113 0.37 6.23 17.02; C114 -0.09 5.01 17.67; C115 0.75 4.69 18.67; H116 1.91 6.22 19.70; H117 1.83 8.45 16.51; H118 2.26 8.56 18.21; H119 3.85 7.02 16.09; H120 4.26 7.06 17.82; H121 4.33 8.55 16.87; H122 -0.14 6.72 16.19; H123 -0.98 4.46 17.38; H124 0.67 3.84 19.33; O125 3.15 3.54 16.64; H126 2.83 5.24 18.55; H127 2.67 3.30 17.43"}, "notes_on_the_results": {"doubts": ["By intermediate 1, O91–H127 and Mg108–H127 formed, and O125–H127 parted too. The equation doesn't show that, and the energies include it."]}, "run_times": ["search for the lowest product with the learned potential PET-MAD and D3(BJ), 2 runs (127 to 141 atoms): 250 to 591 s each on 16 vCPUs (AMD EPYC).", "first guesses at the step's saddles with the learned potential PET-MAD and D3(BJ), 2 runs (127 to 141 atoms): 691 to 697 s each on 16 vCPUs (AMD EPYC).", "relaxations with a learned potential, and not DFT, 3 runs (110 to 127 atoms): 40 to 61 s each on one shared H100.", "checks of the proposed structures with the learned potential PET-MAD and D3(BJ), 3 runs (127 to 141 atoms): 74 to 2,139 s each on 8 vCPUs (AMD EPYC, Intel Xeon).", "r²SCAN+rVV10 relaxation in VASP, with the learned potential PET-MAD choosing the steps (108 atoms): 342 s on 16 vCPUs (Intel Xeon).", "r²SCAN+rVV10 single point in VASP, after a rough start in RPBE, 22 runs (108 to 127 atoms): 162 to 490 s each on 32 vCPUs (AMD EPYC, Intel Xeon).", "r²SCAN+rVV10 relaxation of a molecule in VASP, with the learned potential PET-MAD choosing the steps, 6 runs (3 to 33 atoms): 92 to 2,518 s each on 8 vCPUs (AMD EPYC, Intel Xeon).", "r²SCAN+rVV10 single point of a molecule in VASP, after a rough start in RPBE, 4 runs (3 to 33 atoms): 86 to 469 s each on 8 vCPUs (AMD EPYC, Intel Xeon).", "r²SCAN+rVV10 relaxation in VASP, with the learned potential PET-MAD choosing the steps, 15 runs (110 to 127 atoms): 195 to 849 s each on 32 vCPUs (AMD EPYC, Intel Xeon).", "relaxations with the learned potential PET-MAD and D3(BJ), 2 runs (110 to 124 atoms): 49 to 112 s each on 16 vCPUs (Intel Xeon).", "search for the step's paths with the learned potential PET-MAD and D3(BJ) (127 atoms): 10,620 s on 16 vCPUs (AMD EPYC).", "searches for saddles and their ends with a learned potential, and not DFT, 3 runs (127 atoms): 28 to 663 s each on one shared H100.", "turning groups about their bonds, with no energies: 4 s on 4 vCPUs (AMD EPYC).", "r²SCAN+rVV10 search for saddles and their ends in VASP, with the learned potential PET-MAD choosing the steps, 3 runs (127 atoms): 2,869 to 12,497 s each on 32 vCPUs (AMD EPYC, Intel Xeon).", "rev-vdW-DF2 single point of a molecule in VASP, after a rough start in RPBE, 2 runs (3 to 17 atoms): 31 to 174 s each on 8 vCPUs (AMD EPYC).", "RPBE single point of a molecule in VASP, after a rough start in RPBE, 2 runs (3 to 17 atoms): 17 to 100 s each on 8 vCPUs (AMD EPYC).", "HSE06-D3(BJ) single point of a molecule in VASP, after a rough start in RPBE, 2 runs (3 to 17 atoms): 25 to 53 s each on 8 vCPUs (AMD EPYC).", "rev-vdW-DF2 single point in VASP, after a rough start in RPBE, 7 runs (110 to 127 atoms): 120 to 533 s each on 16 vCPUs (AMD EPYC, Intel Xeon).", "RPBE single point in VASP, after a rough start in RPBE, 7 runs (110 to 127 atoms): 98 to 441 s each on 16 vCPUs (AMD EPYC, Intel Xeon).", "HSE06-D3(BJ) single point in VASP, after a rough start in RPBE, 7 runs (110 to 127 atoms): 192 to 299 s each on 32 vCPUs (AMD EPYC, Intel Xeon).", "r²SCAN+rVV10 force constants by finite differences in VASP, 7 runs (110 to 127 atoms): 1,243 to 8,420 s each on 32 vCPUs (AMD EPYC, Intel Xeon).", "r²SCAN+rVV10 force constants by finite differences in VASP, 2 runs (3 to 17 atoms): 363 to 4,355 s each on 8 vCPUs (AMD EPYC)."]}